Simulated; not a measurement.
{"material": "amorphous Al₃O₃N", "defect": "interstitial H", "method": "These results are calculated by density functional theory, in the hybrid HSE06 unless a key names another functional. The film is modelled by 6 periodic cells, with no surface, which were chosen from 12 for a low energy and a wide gap. First the learned potential PET-MAD-S 1.6 quenched them from the melt at about 60 K/ps, with springs to keep hot anions from pairing. r²SCAN then aged each by keeping whichever of over 100 local disturbances lowered it, and r²SCAN+rVV10 relaxed it to zero stress. Plain r²SCAN then relaxed its atoms once more. Each site is a random hollow of a cell. The film only relaxes about the defect, and isn't melted or annealed with it, so an impurity that was there during growth may be bonded otherwise. The search can move the defect by a bond or more, and to another place at each charge. Our plane-wave PAW DFT code relaxed each charge at fixed volume and spin, first in r²SCAN (500 eV) from distorted starts and from the neighbouring charges' structures, and then in HSE06 (450 eV) from the best of those, at the k-point (¼, ¼, ¼), with Γ too for the band edges. Spin–orbit coupling and zero-point motion are left out. Charged cells have Kumagai and Oba's correction, and vertical levels that of Gake et al., both in our own code, with the film's dielectric constants from perturbation theory in r²SCAN, at Γ in one to three of its cells.", "known_error": "In our tests, mostly on vacancies, H and main-group guests in oxides and nitrides, a site's thermodynamic level in HSE06 moved by 0.05 eV in VASP at the same structures (root mean square), by 0.2 in a cell four times as large, and by 0.2 with 60% more starts, which moved a mean of six sites by 0.1. Most hardly moved, and a few by 1 eV or more. Those starts moved HSE06's vertical levels by 0.4 eV, and formation energies in both HSE06 and r²SCAN by 0.2, apart from two sites in Si₃N₄. Where we compared them, HSE06's gaps of such cells lay from about 1.5 eV under measured ones (SiO₂ and AlN) to about 1 over (Nb₂O₅), so whether a level near an edge is in a real film's gap isn't settled.", "check_against_measurements": "We found no measured level of an identified defect in an amorphous nitride. In HSE06, eleven vertical levels in amorphous oxides were 0.9 eV from measured absorption, photoemission and detrapping energies (root mean square), which misses our bar of 0.6, though an absorption also has the attraction that these leave out. The error in a change was 1.2 eV, against 2.1 for predicting none. HSE06's thermodynamic levels in two silicate glasses failed against redox potentials in melts: under 80% of pairs were in order, and changes were worse than predicting none. A melt compensates each charge and these cells don't, and the errors follow the defect's charge, by about 1 eV for each unit.", "definitions": "A level is the Fermi level at which two relaxed charges are equal in energy, whatever barrier lies between them. A vertical level keeps the atoms of its first charge, and has no attraction between electron and hole. Each method's edges are its own highest filled and lowest empty levels of the same cell with nothing added. They can be tail states, and they and the film's own traps can lie on the miscoordinated atoms that a fast quench leaves. U is the level at which a charge gains an electron less that at which it loses one. It is given only at sites where every carrier is on or beside the defect, so its mean needn't be the difference of the mean levels. A carrier counts as spread if under about half of it lies in a sphere of 15 atoms' volume. So small a cell can't hold a shallow, hydrogen-like state. A state with no unpaired electron is spin-restricted. Each method has its own state of each charge, which is the lowest that it found, except that one with a spread carrier has to be 0.7 eV lower to count, and one with a carrier trapped elsewhere 0.5 eV. Charges that weren't tried can be lower, as the film itself can trap further carriers. A bond is any contact within 0.45 Å of the covalent radii's sum that no third atom bridges at over 80°. Formation energies have the Fermi level at the method's own valence edge, and exchange atoms with H₂ molecules. They leave out what the glass itself gained, where undoing the defect shows a gain. An atom's spin or share is that in its Voronoi cell.", "charges_tried": ["+1", "0", "−1"], "site": "5 of 6", "place_angstrom": [2.34, 2.88, 3.58], "the_host_cells_atoms_by_number_of_bonds_in_r2scan": {"Al": {"4": 36, "5": 11, "6": 1}, "N": {"3": 1, "4": 15}, "O": {"2": 4, "3": 42, "4": 2}}, "structure_before_relaxing_made_from_the_r2scan_host": {"lattice_angstrom": [[10.747, 0.063, -0.013], [0.063, 10.607, -0.083], [-0.013, -0.084, 10.771]], "positions_angstrom": {"Al1": [4.97, 9.15, 8.51], "Al2": [7.06, 2.81, 0.68], "Al3": [4.66, 8.44, 1.82], "Al4": [0.0, 4.82, 3.97], "Al5": [1.04, 0.52, 3.96], "Al6": [10.38, 3.43, 6.96], "Al7": [1.44, 8.41, 1.84], "Al8": [4.09, 1.99, 5.47], "Al9": [0.85, 1.63, 9.69], "Al10": [5.42, 4.84, 6.06], "Al11": [10.29, 10.41, 0.1], "Al12": [6.52, 3.32, 3.67], "Al13": [8.09, 8.86, 5.52], "Al14": [4.03, 7.39, 6.82], "Al15": [5.73, 10.06, 4.16], "Al16": [8.5, 2.11, 8.92], "Al17": [7.48, 10.3, 1.66], "Al18": [2.21, 3.86, 5.64], "Al19": [1.38, 2.98, 1.75], "Al20": [2.85, 3.93, 10.62], "Al21": [6.45, 6.98, 9.17], "Al22": [5.55, 5.58, 1.44], "Al23": [3.93, 1.57, 8.52], "Al24": [3.11, 9.58, 5.5], "Al25": [1.36, 7.62, 8.22], "Al26": [2.93, 4.55, 7.99], "Al27": [8.13, 5.8, 4.82], "Al28": [8.09, 5.38, 10.43], "Al29": [6.74, 0.98, 6.61], "Al30": [8.04, 4.92, 7.69], "Al31": [2.77, 5.56, 2.85], "Al32": [5.24, 0.34, 0.28], "Al33": [8.39, 7.1, 2.32], "Al34": [9.85, 7.68, 10.35], "Al35": [8.19, 9.63, 8.49], "Al36": [1.31, 1.1, 6.67], "Al37": [2.24, 10.04, 9.14], "Al38": [3.59, 6.93, 9.96], "Al39": [9.07, 2.25, 4.69], "Al40": [5.78, 6.73, 4.04], "Al41": [5.72, 4.04, 9.25], "Al42": [9.47, 7.08, 7.56], "Al43": [1.74, 6.68, 5.58], "Al44": [10.71, 9.27, 6.23], "Al45": [2.51, 0.35, 1.35], "Al46": [9.08, 4.17, 2.27], "Al47": [4.35, 2.81, 2.24], "Al48": [9.7, 10.02, 3.06], "N49": [9.24, 5.75, 3.33], "N50": [5.91, 3.66, 1.81], "N51": [2.95, 3.99, 1.75], "N52": [4.0, 3.32, 9.25], "N53": [6.61, 4.83, 4.68], "N54": [4.24, -0.02, 9.52], "N55": [9.12, 3.63, 8.21], "N56": [8.16, 6.39, 8.83], "N57": [1.42, 10.25, 5.49], "N58": [4.75, 7.25, 8.58], "N59": [3.85, 3.96, 6.37], "N60": [9.0, 8.8, 7.11], "N61": [6.22, 5.45, 10.39], "N62": [1.72, 5.2, 4.48], "N63": [1.32, 0.25, -0.03], "N64": [2.1, 1.23, 8.31], "O65": [7.52, 2.08, 5.53], "O66": [9.13, 9.28, 9.92], "O67": [1.01, 9.34, 7.9], "O68": [10.09, 1.07, 3.94], "O69": [2.93, 7.86, 5.21], "O70": [4.04, 9.2, 6.99], "O71": [0.74, 9.66, 2.88], "O72": [10.42, 1.7, 6.7], "O73": [3.06, 9.29, 1.68], "O74": [5.86, 9.45, 1.0], "O75": [5.13, 6.57, 5.79], "O76": [7.7, 0.71, 8.09], "O77": [1.78, 1.45, 2.58], "O78": [8.43, 8.83, 2.4], "O79": [6.71, 9.99, 5.69], "O80": [4.35, 7.02, 0.79], "O81": [6.93, 2.8, 9.66], "O82": [8.91, 5.81, 6.4], "O83": [6.84, 1.05, 0.6], "O84": [5.02, 1.48, 6.99], "O85": [0.05, 3.76, 2.51], "O86": [1.3, 4.02, 7.21], "O87": [2.51, 6.42, 7.27], "O88": [9.2, 0.27, 1.57], "O89": [2.66, 5.43, 9.67], "O90": [10.09, 3.72, 5.17], "O91": [0.35, 7.38, 6.38], "O92": [10.68, 6.99, 8.93], "O93": [6.71, 6.59, 2.32], "O94": [8.23, 2.95, 3.2], "O95": [8.49, 3.98, 0.65], "O96": [4.47, 5.87, 3.07], "O97": [2.22, 2.11, 5.33], "O98": [6.73, 0.32, 3.23], "O99": [5.18, 8.48, 3.53], "O100": [2.46, 8.22, 9.53], "O101": [0.21, 8.56, 0.61], "O102": [9.58, 9.32, 4.72], "O103": [4.84, 2.6, 3.97], "O104": [6.29, 4.57, 7.62], "O105": [1.75, 6.79, 2.25], "O106": [9.85, 1.3, 9.79], "O107": [1.32, 3.09, -0.06], "O108": [6.67, 8.85, 8.88], "O109": [7.43, 7.43, 4.73], "O110": [4.07, 1.28, 1.29], "O111": [8.97, 6.67, 0.65], "O112": [4.11, 0.18, 4.8], "H113": [2.34, 2.88, 3.58]}}, "gap_in_hse06_ev": 4.52, "gap_in_r2scan_ev": 3.7, "levels": [{"charges": "+1/0", "above_valence_edge_in_hse06_ev": 4.7, "below_conduction_edge_in_hse06_ev": -0.18, "above_valence_edge_in_r2scan_ev": 3.98, "notes_on_hse06": ["Here it lies above the conduction edge, so charge 0 is at best metastable.", "Here a carrier lies mainly on the film's atoms beyond the defect's first neighbours at charge 0, in a trap that the film has anyway or that the defect made."]}, {"charges": "0/−1", "above_valence_edge_in_hse06_ev": 2.28, "below_conduction_edge_in_hse06_ev": 2.24, "above_valence_edge_in_r2scan_ev": 1.66, "notes_on_hse06": ["Here a carrier lies mainly on the film's atoms beyond the defect's first neighbours at charge 0, in a trap that the film has anyway or that the defect made."]}, {"charges": "+1/−1", "above_valence_edge_in_hse06_ev": 3.49, "below_conduction_edge_in_hse06_ev": 1.03, "above_valence_edge_in_r2scan_ev": 2.82}], "vertical_levels": [{"from_charge": "−1", "to_charge": "0", "above_valence_edge_in_hse06_ev": 0.07, "below_conduction_edge_in_hse06_ev": 4.45}], "states_in_hse06": [{"charge": "+1", "unpaired_electrons": 0, "carriers": "on or beside the defect", "lowest_of_the_charges_tried_at_fermi_levels": "below 3.49 eV", "formation_energy_in_hse06_ev": -2.71, "formation_energy_in_r2scan_ev": -2.0, "correction_included_in_hse06_ev": 0.23, "bonds_of_the_added_H": "O at 0.98 Å", "unpaired_electrons_tried_in_either_method": [0], "starts": {"HSE06": 1, "r²SCAN": 23}, "largest_force_ev_per_angstrom": 0.02, "relaxed_positions_of_atoms_that_moved_over_0.15_angstrom": {"Al15": [5.64, 9.96, 4.26], "Al39": [9.18, 2.23, 4.81], "O65": [7.57, 1.87, 5.45], "O72": [10.38, 1.78, 6.53], "H113": [7.18, 0.9, 3.87]}}, {"charge": "0", "unpaired_electrons": 1, "carriers": "some trapped elsewhere in the film", "formation_energy_in_hse06_ev": 1.99, "formation_energy_in_r2scan_ev": 1.98, "bonds_of_the_added_H": "N at 1.03 Å", "atoms_with_most_spin": [{"atom": "Al43", "spin": 0.32, "from_the_added_atom_angstrom": 2.6, "bonds": "O at 1.76, O at 1.79, N at 1.96, O at 2.09 Å"}, {"atom": "Al4", "spin": 0.23, "from_the_added_atom_angstrom": 4.0, "bonds": "O at 1.87, O at 1.88, N at 1.88, N at 1.88 Å"}, {"atom": "N62", "spin": 0.13, "from_the_added_atom_angstrom": 2.2, "bonds": "Al at 1.80, Al at 1.88, Al at 1.90, Al at 1.96 Å"}], "other_minima": [{"uncorrected_energy_over_this_in_hse06_ev": 0.67, "unpaired_electrons": 1, "carriers": "on or beside the defect"}], "unpaired_electrons_tried_in_either_method": [1], "starts": {"HSE06": 3, "r²SCAN": 24}, "largest_force_ev_per_angstrom": 0.012, "relaxed_positions_of_atoms_that_moved_over_0.15_angstrom": {"Al4": [0.08, 4.96, 4.01], "Al8": [4.16, 1.66, 5.29], "Al10": [5.6, 4.94, 6.13], "Al26": [2.85, 4.75, 8.04], "Al43": [1.5, 6.65, 5.44], "N59": [3.86, 4.39, 6.41], "N62": [1.9, 5.02, 4.44], "O91": [0.34, 7.51, 6.52], "O97": [2.45, 2.05, 5.52], "O112": [4.12, -0.01, 4.69], "H113": [3.65, 5.17, 5.78]}}, {"charge": "−1", "unpaired_electrons": 0, "lowest_of_the_charges_tried_at_fermi_levels": "above 3.49 eV", "formation_energy_in_hse06_ev": 4.27, "formation_energy_in_r2scan_ev": 3.64, "correction_included_in_hse06_ev": 0.2, "bonds_of_the_added_H": "Al at 1.76, Al at 1.92 Å", "unpaired_electrons_tried_in_either_method": [0], "starts": {"HSE06": 1, "r²SCAN": 16}, "largest_force_ev_per_angstrom": 0.014, "relaxed_positions_of_atoms_that_moved_over_0.15_angstrom": {"Al18": [2.35, 3.83, 5.38], "Al47": [4.25, 2.9, 2.41], "N51": [2.96, 4.08, 1.6], "O86": [1.36, 4.01, 7.07], "O98": [6.88, 0.19, 3.3], "O103": [5.09, 2.42, 4.01], "H113": [3.06, 3.44, 3.81]}}]}